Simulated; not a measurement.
{"formula": "CaLaN", "space_group": "P4/nmm", "property": "relaxed structure and formation energy", "method": {"name": "r²SCAN+rVV10", "program": "dft", "known_error": "On layered crystals in our tests, it missed measured formation enthalpies by 0.08 eV per atom and volumes by 1.9% on average. Its competing phases and elements may have used any of our builds. Put on one zero, their energies agreed within 0.13 meV per atom in nine of ten, but about one magnetic run in fifty ended in another state."}, "notes": ["A learned potential took the relaxation's first steps, and DFT finished it. No distortion of lower symmetry was looked for, except any that an order of spins or orbitals brings, so the crystal may be unstable against one.", "The hull is built from a list of measured and predicted phases of these elements, in the same method. Most of those were relaxed by a learned potential and then loosely by DFT, which in a few left the potential's cell as it was.", "The states at the Fermi level are averaged over about 0.1 eV.", "The formation energy is relative to fcc Ca, double hcp La and N₂ molecules.", "Our list of phases has no other structure of this formula, so none was compared."], "caution": "Some of these results are doubtful; see the notes after them.", "structure": {"origin_choice": 2, "cell": {"a": 3.788, "c": 10.3}, "sites": [["Ca", "2c", 0.25, 0.25, 0.1377], ["La", "2c", 0.25, 0.25, 0.6171], ["N", "2c", 0.25, 0.25, 0.376]], "relaxed_in": "r²SCAN+rVV10", "before_relaxation": {"source": "a calculated one from the Alexandria database", "space_group": "P4/nmm", "origin_choice": 2, "cell": {"a": 3.809, "c": 10.348}, "sites": [["Ca", "2c", 0.25, 0.25, 0.1398], ["La", "2c", 0.25, 0.25, 0.6159], ["N", "2c", 0.25, 0.25, 0.3782]]}}, "values": {"formation_energy_eV_per_atom": -1.005, "energy_above_hull_meV_per_atom": 57, "cohesive_energy_eV_per_atom": 4.75, "band_gap_eV": 0.0, "states_at_fermi_level_per_eV_per_atom": 0.44, "unenhanced_sommerfeld_coefficient_mJ_per_K2_per_mol_of_atoms": 1.03, "density_g_per_cm3": 4.34, "volume_Å3_per_atom": 24.63, "magnetic_order": "ferromagnetic", "kind_of_order_is_decided_in_this_method": false, "net_moment_μB_per_formula_unit": 0.36, "dimensions_of_bonding": 2, "is_polar": false, "nearest_neighbours_Å": {"Ca–N": 2.45, "La–N": 2.48}, "neighbours": {"Ca": "1 N at 2.45 Å and 4 La at 3.68 Å", "La": "5 N (1 at 2.48 and 4 at 2.68 Å), 8 La (4 at 3.60 and 4 at 3.79 Å) and 4 Ca at 3.68 Å", "N": "1 Ca at 2.45 Å and 5 La (1 at 2.48 and 4 at 2.68 Å) [NCaLa₅ octahedron]"}, "shortest_distances_of_other_pairs_Å": {"Ca–Ca": 3.79}, "lowest_mixture_of_other_formulas": [{"formula": "LaN", "space_group": "I4mm", "share_of_atoms": 0.667, "formation_energy_eV_per_atom": -1.593, "structure_is_from": "our own calculations"}, {"formula": "Ca", "share_of_atoms": 0.333}], "energy_above_that_mixture_meV_per_atom": 57}, "notes_on_the_results": {"notes": ["Through its 5 N, La shares edges with 8 La, and corners with 4 La (La–N–La 177°). That count leaves out Ca.", "The strongest bonds, judged by their lengths, form layers, and the shortest contact between those is Ca–Ca at 3.90 Å.", "The LaN in the mixture lies 10 meV per atom below a measured form, which is in space group Fm-3m (COD 1537959).", "The relaxed crystal is itself among the listed phases, one from Alexandria.", "The magnetic order is undecided, since no order with opposed spins was tried. DFT often gives a metal weak moments that the real one lacks, so this one's may not be real.", "The Ca–Ca contact of 3.90 Å isn't counted as a bond, but is at most 5% longer than the bonds in Ca metal, so the crystal's bonding may well be three-dimensional after all."]}, "run_times": {"relaxation_and_ground_state": ["The learned potential PET-MAD, first guess at the structure, which DFT may not use (6 atoms): 8 s on 4 vCPUs (Intel Xeon).", "r²SCAN+rVV10 single point, 6 runs (6 atoms): from 8 s (256 k-points, light settings) to 28 s (588 k-points, spin-polarised) on 4 vCPUs (AMD EPYC), summing to 86 s.", "r²SCAN+rVV10 relaxation, 2 runs (6 atoms, 5 steps): 10 s (588 k-points) and 12 s (256 k-points, spin-polarised) on 16 vCPUs (AMD EPYC).", "r²SCAN+rVV10 relaxation (6 atoms, 256 k-points, 5 steps): 19 s on 4 vCPUs (AMD EPYC).", "r²SCAN+rVV10 single point with band energies (6 atoms, 588 k-points, bands at 156 k-points, spin-polarised): 14 s on 16 vCPUs (Intel Xeon).", "Together these used 17 vCPU-minutes."]}}